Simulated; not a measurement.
{"material": "bilayer CdPb₂O₂Cl₂", "family": "bilayers of layered halides, oxides and other crystals", "design": {"layer": "CdPb2O2Cl2"}, "joint": "bilayer CdPb₂O₂Cl₂", "method": "Two layers in vacuum, at 0 K, with their atoms and lattice relaxed in r²SCAN+rVV10 (PAW, 500 eV, and 700 eV for the lattice). They are also pressed up to 1.2 Å closer and relaxed again, and the lower minimum is kept. Stiffnesses are those between the layers' centres of mass, with each plane of atoms free to move as a whole, and that for shear is the mean of two directions. The parted layers keep the joint's lattice. Where a crystal has two unlike gaps that alternate, only one is calculated. Band gaps are found on a k-mesh, where any spin–orbit shift is r²SCAN's, and any shift to HSE06 is interpolated from a mesh that may be coarser. Energies and forces have no spin–orbit coupling or dipole correction. No other stacking, magnetic order or charge-density wave is sought.", "check_against_measurements": {"summary": "The gap was compared with those of 43 bulk crystals (Crystallography Open Database), 36 of them with halogens outermost. On the 40 that gave a value it was 0.02 Å too wide on average, and 0.11 Å off in a change between two of them, against 1.0 Å for predicting none. Only three had gaps under 2 Å, which came out about 0.16 Å too narrow, and without them the error is 0.09 Å against 0.46. All but one had at most 8 atoms in a layer's cell, as only half of the list does. The comparison leaves out hydroxides, which are unchecked, and five layers with pnictogens outermost that had been compared earlier, one of which was 1.1 Å wider than its bulk crystal. The stiffnesses were compared with 13 crystals' each, nearly all from a bulk crystal's elastic constants or vibrations, which needn't be a bilayer's. A change in the shear stiffness was off by a factor of 2.3, against 2.7 for predicting none, and one in the normal stiffness by a factor of 2.6, which is no better than predicting none. Without that same pnictogen the factors are 1.5 and 1.9. The work of separation is unchecked.", "properties": {"gap between the layers": {"bar": "met", "least_change_taken_as_resolved": "0.35 Å"}}, "failed": {"normal stiffness": "an error in a change of 0.96 in the logarithm, against a bar of 0.25 and 0.88 for predicting no change"}}, "start": "The layers began as they lie in a library's structure of the crystal, in space group 12, which a learned potential had relaxed. Their gap began at 2.70 Å. Once relaxed, they were pressed 1.2 Å closer and relaxed again, which led to the same energy, within 0.002 J/m².", "spins": "The calculation has no spin polarisation.", "k_mesh": [15, 9], "values": {"normal_stiffness_GPa_per_nm": 69.3, "breathing_mode_per_cm": 29.6, "breathing_mode_share_of_rigid_motion": 0.97, "shear_stiffness_GPa_per_nm": 21.9, "shear_modes_per_cm": [11.4, 20.0], "gap_between_outermost_nuclei_angstrom": 2.612, "nearest_atoms": "Pb–Cl", "nearest_distance_angstrom": 3.55, "work_of_separation_J_per_m2": 0.354, "rigid_pull_angstrom_and_J_per_m2": [[-0.36, 0.0721], [-0.18, 0.015], [0.0, 0.0], [0.18, 0.0104], [0.36, 0.0351], [0.54, 0.0666], [0.72, 0.1002], [0.9, 0.1331], [1.08, 0.1637]], "one_layer_as_it_lies_in_the_joint": {"method": "HSE06 plus r²SCAN's spin–orbit shift", "band_gap_eV": 3.96}, "bilayer": {"method": "HSE06 plus r²SCAN's spin–orbit shift", "band_gap_eV": 3.48}}, "structure_before_relaxing": {"lattice_angstrom": [[3.8935, 0.0, 0.0], [-1.9467, 6.3152, 0.0], [0.0, 0.0, 25.92]], "symbols": ["Cd", "Cl", "Cl", "O", "O", "Pb", "Pb", "Cd", "Cl", "Cl", "O", "O", "Pb", "Pb"], "positions_angstrom": [[0.0, 0.0, 9.658], [1.947, 0.426, 11.612], [0.0, 5.889, 7.704], [0.0, 2.151, 9.214], [1.947, 4.164, 10.102], [0.0, 3.359, 11.206], [1.947, 2.956, 8.11], [0.0, 4.227, 16.262], [1.947, 4.653, 18.216], [1.947, 3.801, 14.308], [1.947, 0.062, 15.818], [0.0, 2.076, 16.706], [1.947, 1.271, 17.81], [0.0, 0.868, 14.714]], "layer": [0, 0, 0, 0, 0, 0, 0, 1, 1, 1, 1, 1, 1, 1]}, "structure": {"lattice_angstrom": [[3.7977, 0.0, 0.0], [-1.8989, 6.1309, 0.0], [0.0, 0.0, 25.92]], "symbols": ["Cd", "Cl", "Cl", "O", "O", "Pb", "Pb", "Cd", "Cl", "Cl", "O", "O", "Pb", "Pb"], "positions_angstrom": [[0.0, -0.04, 9.723], [1.899, 0.384, 11.654], [0.0, 5.622, 7.87], [0.0, 2.074, 9.305], [1.899, 3.98, 10.186], [0.0, 3.218, 11.304], [1.899, 2.854, 8.217], [0.0, 4.144, 16.197], [1.899, 4.613, 18.05], [1.899, 3.719, 14.266], [1.899, 0.123, 15.734], [0.0, 2.03, 16.615], [1.899, 1.249, 17.703], [0.0, 0.885, 14.616]], "layer": [0, 0, 0, 0, 0, 0, 0, 1, 1, 1, 1, 1, 1, 1]}, "run_times": ["r²SCAN+rVV10 relaxation of the lattice in the DFT code, 2 runs (14 atoms): 317 to 328 s each on 16 vCPUs (AMD EPYC, Intel Xeon).", "r²SCAN+rVV10 relaxation, 3 runs (7 to 14 atoms): 50 to 77 s each on 16 vCPUs (AMD EPYC).", "r²SCAN+rVV10 single points, 9 runs (14 atoms): 74 to 1,268 s each on 16 vCPUs (AMD EPYC, Intel Xeon).", "r²SCAN+rVV10 band edges, 4 runs (7 to 14 atoms): 6 to 25 s each on 16 vCPUs (AMD EPYC, Intel Xeon).", "r²SCAN spin–orbit band edges (7 atoms): 195 s on 16 vCPUs (Intel Xeon).", "HSE06 band edges, 2 runs (7 to 14 atoms): 118 to 203 s each on 16 vCPUs (AMD EPYC).", "r²SCAN spin–orbit band edges (14 atoms): 119 s on 60 vCPUs (AMD EPYC)."]}